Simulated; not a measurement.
{"formula": "Na3Bi", "space_group": "P6_3/mmc", "property": "lattice thermal conductivity", "of": {"temperature_K": 600}, "method": {"name": "the phonons' Boltzmann equation by relaxation times, with three-phonon and isotope scattering, and wave-like tunnelling between branches, on forces from r²SCAN+rVV10", "program": "The DFT code and phono3py 4.13, with our own scripts for the force constants", "known_error": "In our tests near 300 K, some in PBEsol, crystals that were too anharmonic for this method or had imaginary modes came out at 0.3 to 4 times the measured value."}, "notes": ["An element's sites are numbered in the order in which the structure lists them.", "The vibrations are calculated without spin–orbit coupling, which can shift them with such heavy atoms.", "The remaining notes are on the crystal's structure and ground state.", "Without spin–orbit coupling, the gap in r²SCAN+rVV10 of a compound of Pb, Bi or Po can be far wider than the real one, as it is in PbTe and Bi₂Te₃.", "With spin–orbit coupling a gap in r²SCAN+rVV10 is usually too narrow, so it needn't be nearer the real one than the gap without."], "caution": "Some of these results are doubtful; see the notes after them.", "values": {"conductivity_W_per_m_K": null}, "structure": {"cell": {"a": 5.397, "c": 9.601}, "sites": [["Na", "2b", 0, 0, 0.25], ["Na", "4f", "1/3", "2/3", 0.5832], ["Bi", "2c", "1/3", "2/3", 0.25]], "relaxed_in": "r²SCAN+rVV10", "starting_structure": "a measured one from the Crystallography Open Database"}, "ground_state": {"method": "r²SCAN+rVV10", "program": "dft", "energy_above_hull_meV_per_atom": 0, "magnetic_order": "none"}, "notes_on_the_results": {"notes": ["The conductivity isn't settled, since the fitted force constants give imaginary phonons, among them one of 20i cm⁻¹ at K (in the Brillouin zone of P6_3/mmc), with 100% of its kinetic energy on Na (52% on Na2 and 48% on Na1), so the crystal may be unstable at 0 K in this method, though the error from the fit or the k-points can be as large in a soft mode.", "With the imaginary modes simply left out, phono3py gives 0.42 W/(m K) at 600 K, as a mean over directions, with principal values from 0.40 to 0.43. That is by relaxation times and tunnelling, and without four-phonon scattering. It may be far off, and counts as no value. In our test in DFT, five real crystals with modes of up to 110i cm⁻¹ came out at 0.3 to 1.9 times their measured conductivities.", "Its harmonic spectrum, by frozen waves, leaves it unsettled whether any mode is imaginary. The lowest came out at 19i cm⁻¹ at K."]}, "run_times": {"this_property": ["Drawing of randomly displaced supercells: 1 s on 4 vCPUs (Intel Xeon).", "r²SCAN+rVV10 single point, 82 runs: from 13 s (24 atoms, 3×3×3 k-mesh) to 58 s (40 atoms, 48 k-points) on 16 vCPUs, summing to 34 min.", "phono3py, harmonic phonons, after a fit of force constants to given forces (8 atoms, 1,183 q-points): 8 s on 16 vCPUs (Intel Xeon).", "phono3py, phonon Boltzmann transport by relaxation times with three-phonon scattering, after a fit of force constants to given forces (8 atoms, 1,183 q-points): 57 s on 16 vCPUs (Intel Xeon).", "Together these used 9.3 vCPU-hours."]}}